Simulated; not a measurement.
{"formula": "ZnP2", "space_group": "P2_1/c", "property": "point defect", "of": {"defect": "N on P's site", "site": ["P", "4e", 0.0766, 0.744, 0.8948]}, "method": {"name": "r²SCAN supercell at one k-point, searched from several starting structures in PBEsol, corrected for its size, and set against HSE06's band edges, with the energies of the states that are stable or nearly so from a larger supercell of 96 atoms", "program": "VASP 6.6.1, with our DFT code for the band edges and the permittivity, and pydefect 0.10.1 for the correction", "known_error": "This sort of defect wasn't checked systematically, but donors' levels deeper than 0.1 eV were 0.4 eV from measured ones on average, and anion vacancies' 0.6 eV; formation energies were 0.5 eV off for Schottky and Frenkel pairs, nearly all in halides, and a like calculation of neutral oxygen vacancies was 0.8 eV off; those tests had no larger supercell."}, "notes": ["N₂ is taken as no richer than at 1000 K and 1 bar, and all else is at 0 K."], "caution": "Some of these results are doubtful; see the notes after them.", "values": {"host_band_gap_eV": 1.45, "stable_charges": [0], "transition_levels": [], "formation_energy_with_fermi_level_at_valence_band_top_eV": {"+2": 2.13, "+1": 1.42, "0": 1.33, "-1": 3.28, "-2": 4.79}, "formation_energy_with_fermi_level_in_mid_gap_eV": 1.33, "growth_for_these_energies": {"favours_the_defect": "most", "chemical_potentials_from_elements_at_0_K_eV": {"N": -1.03, "P": -0.4}, "in_equilibrium_with": ["N₂ gas at 1000 K and 1 bar", "solid Zn₃P₂ from the Materials Project"]}}, "structure": {"cell": {"a": 8.811, "b": 7.264, "c": 7.533, "beta": 102.34}, "sites": [["Zn", "4e", 0.082, 0.2471, 0.3945], ["Zn", "4e", 0.3923, 0.5962, 0.2243], ["P", "4e", 0.0766, 0.744, 0.8948], ["P", "4e", 0.2351, 0.5191, 0.44], ["P", "4e", 0.242, 0.5157, 0.9282], ["P", "4e", 0.3756, 0.573, 0.7165]], "relaxed_in": "r²SCAN", "starting_structure": "a calculated one from the Materials Project"}, "ground_state": {"method": "r²SCAN", "program": "our DFT code", "energy_above_hull_meV_per_atom": 0, "magnetic_order": "none"}, "notes_on_the_results": {"notes": ["Charges from +2 to −2 were calculated, in a supercell of 48 atoms whose images lie 10.3 Å apart. There, at one mean-value k-point, away from Γ, VASP relaxed 75 defect structures with PBEsol, and then, with r²SCAN, the best at each charge that the defect held. A relaxation stops, often at its first step in the second functional, once it is predicted to gain under 4 meV more in the first or 8 meV in the second, and that gain is counted. One that runs out of steps may have up to 50 meV left. The size correction (after Kumagai and Oba) uses a static permittivity of 9.7 to 10.9 by axis. Each of three sites of P had its own search through the charges. The numbers here are for the site P1, on which the defect costs least in r²SCAN, to within 0.1 eV, in mid-gap. Of the four sites that P has, only three were calculated.", "Aligned by the mean electrostatic potential, HSE06's valence-band top lies 0.29 eV below r²SCAN's, and its conduction-band bottom 0.17 eV above r²SCAN's, whose gap is 0.98 eV with the supercell's settings. Unless it is said below, a deep level stays put while those edges move, so its depth changes by that edge's shift.", "With r²SCAN, VASP also relaxed the states that are stable or nearly so in a larger supercell, of 96 atoms whose images lie 12.6 Å apart, and corrected them likewise. That changed their energies by −0.14 eV at +1 and −0.02 eV at 0. The results include those changes, while the structures and any other state's energy are the first cell's. Counting from the valence-band top, the first cell alone gave no level in the gap.", "The defect is neutral at every Fermi level, with no level in the gap. No positive state was found to be stable in the gap (though the crossing (+1/0) lies only 0.10 eV inside the valence band).", "At a charge of 0, it has 2 P at 1.79 Å and 2 Zn at 2.13 Å, where P had 2 P at 2.19 Å and 2 Zn at 2.33 Å.", "At a charge of −2 it or the atoms near it can rearrange, but the best such structure that was found misses being stable by 0.57 eV where it comes nearest: it has 1 P at 1.65 Å and 2 Zn at 1.94 Å, where P had 2 P at 2.19 Å and 2 Zn at 2.33 Å, and lies 0.4 Å off the site, and one P atom has moved 1.0 Å away from the defect's site.", "The levels on the other sites are only for information, and are from r²SCAN's energies in the first supercell, counted from HSE06's valence-band top. On P3 it costs 0.57 eV more in mid-gap, and has no level in the gap. On P4 it costs 0.73 eV more in mid-gap, and has no level in the gap.", "At a charge of +2 and +1, where it isn't stable, the last carriers may be the band's own, which only so small a cell holds near the defect. An electron that might trap itself beside it wasn't sought. Only the nearest neighbours are listed, so longer bonds may be left out. An element's sites are numbered in the order in which the structure lists them.", "Another form of this crystal is 1 meV per atom lower, so this one may be unstable to a distortion that this supercell can't hold.", "The remaining notes are on the crystal's structure and ground state.", "At its size, the gap in r²SCAN is typically 20 to 40% too narrow, by our tests, and can be under half the real one."]}, "run_times": {"this_property": ["Our DFT code, r²SCAN single point (24 atoms, 24 k-points): 12 s on 4 vCPUs (AMD EPYC).", "Our DFT code, HSE06 single point with band energies (24 atoms, 36 k-points, bands at 2 k-points): 2.0 min on 32 vCPUs (AMD EPYC).", "Our DFT code, r²SCAN single point with band energies (24 atoms, 40 k-points, bands at 4 k-points): 10 s on 16 vCPUs (AMD EPYC).", "Our DFT code, r²SCAN DFPT Γ-point phonons, permittivity and Born charges with their ground state (24 atoms, 54 k-points, 250-point k-mesh for the density and further k-points of its own for the field's response): 8.6 min on 16 vCPUs (AMD EPYC).", "pydefect, finite-size charge corrections, 81 runs: 2 to 4 s each on 4 vCPUs (AMD EPYC), summing to 3.1 min.", "Its runs, timed or not, include those on the perfect crystal, and any on an element, but not those behind its hull of competing phases."]}}